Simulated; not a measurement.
{"formula": "Ba2AgBiO6", "space_group": "C2/m", "property": "orbital make-up of the electronic states", "method": {"name": "r²SCAN, with Löwdin's projections of the states", "program": "our DFT code", "known_error": "In our tests on 61 crystals, our DFT code and VASP agreed within 0.05 eV on a centre and 1 point on a share nine times in ten, but another choice of orbitals often changes a share by 10 to 60% of itself, and typically moves a centre by 0.1 eV, or by 0.3 for an early metal's d and 0.7 for a metal's p."}, "notes": ["Our DFT code projects the states on free atoms' orbitals, made orthogonal by Löwdin's method, and our own script averages over energy, so counts and shares are approximate.", "A shell's centre is the mean energy of the middle 80% of its filled states, over all its element's atoms, and its marks are the means around their 10% and 90% points. Its count includes its share of the bonds, so a formally empty shell has one too.", "What a shell has below the lowest energy that is counted, as in the 2s bands of N, O and F, is left out, so its count can be short.", "Energies are from the valence-band top, and states are counted down to −12 eV, or −17 for Ba 5p and Bi 6s. A shell may have gaps between its marks, so its centre is a mean and needn't be a level. Weight in a distant band can pull a mark far out, and the centre too.", "The shares of the highest filled and the lowest empty state are means over any states that are degenerate with them. Those within 0.3 eV can differ, since a flatter band nearby can outweigh that state.", "The rest of the states lies in shells that aren't named, such as most elements' outer s, or in no orbital, as between the atoms. Most metals' empty p shells aren't projected on, so their neighbours' counts and shares take in part of that weight.", "The empty d shell of Ba is projected on for the shares, and not for the counts.", "The d shell of Ba is wide enough to take in part of the neighbours' states, so its weight in the filled states can be too high.", "These states are calculated without spin–orbit coupling, which would split Ba 5p and Bi 6p.", "The remaining notes are on the crystal's structure and ground state.", "In our tests on oxides and fluorides of Cu or Ag that is beyond divalent, the gap in r²SCAN was typically 45 to 65% narrower than HSE06's, which may itself be too wide."], "values": {"filled_shells": {"Ag 4d": {"electrons_per_atom": 9.1, "centre_eV": -3.76, "lower_mark_eV": -5.3, "upper_mark_eV": -0.9}, "Ba 5p": {"electrons_per_atom": 5.9, "centre_eV": -10.3, "lower_mark_eV": -10.5, "upper_mark_eV": -9.4}, "Bi 6s": {"electrons_per_atom": 1.0, "centre_eV": -8.68, "lower_mark_eV": -9.2, "upper_mark_eV": -5.9}, "Bi 6p": {"electrons_per_atom": 1.1, "centre_eV": -3.81, "lower_mark_eV": -5.9, "upper_mark_eV": -1.6}, "O 2p": {"electrons_per_atom": 5.1, "centre_eV": -1.65, "lower_mark_eV": -5.0, "upper_mark_eV": -0.4}}, "shares_within_0.3_eV_of_the_valence_band_top_percent": {"O 2p": 85, "Ag 4d": 10, "Ba 5d": 2, "the rest": 2}, "shares_within_0.3_eV_of_the_conduction_band_bottom_percent": {"O 2p": 64, "Ag 4d": 23, "Bi 6s": 5, "Bi 6p": 1, "Ba 5d": 1, "the rest": 6}, "shares_of_the_highest_filled_state_percent": {"O 2p": 96, "Ag 4d": 2, "Ba 5d": 1, "the rest": 1}, "shares_of_the_lowest_empty_state_percent": {"O 2p": 68, "Ag 4d": 19, "Bi 6s": 7, "Ba 5d": 1, "the rest": 6}}, "structure": {"cell": {"a": 11.107, "b": 5.771, "c": 5.784, "beta": 122.13}, "sites": [["Ag", "2a", 0, 0, 0], ["Ba", "4i", 0.2518, 0, 0.7346], ["Bi", "2d", 0, 0.5, 0.5], ["O", "4i", 0.2863, 0, 0.2326], ["O", "8j", 0.0452, 0.243, 0.2861]], "relaxed_in": "r²SCAN", "starting_structure": "a calculated one from the Alexandria database"}, "ground_state": {"method": "r²SCAN", "program": "our DFT code", "energy_above_hull_meV_per_atom": 34, "magnetic_order": "none"}, "notes_on_the_results": {"notes": ["The highest energy at which Ba 5p holds most of the states is −10.05 eV, and the next band begins 0.95 eV above that."]}, "run_times": {"this_property": ["Our DFT code, r²SCAN single point with density of states, 2 runs (10 atoms, 6×6×6 k-mesh, 1,584-point k-mesh for the density of states): 25 to 28 s each on 16 vCPUs (AMD EPYC).", "Of these, the runs added for the analysis of the shells (methods run: r²SCAN) used 6.7 vCPU-minutes.", "Of these, the runs added for the analysis of the band edges (methods run: r²SCAN) used 7.5 vCPU-minutes.", "A calculation may also rest on runs that weren't added for it."]}}